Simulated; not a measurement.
{"formula": "KReO4", "space_group": "I4_1/a", "property": "lattice thermal conductivity", "of": {"temperature_K": 600}, "method": {"name": "the phonons' Boltzmann equation with three-phonon, four-phonon and isotope scattering, and wave-like tunnelling between branches, on forces from r²SCAN", "program": "The DFT code, phono3py 4.13 and FourPhonon 1.3, with our own scripts for the force constants", "known_error": "In our tests near 300 K, some in PBEsol, crystals that were too anharmonic for this method or had imaginary modes came out at 0.3 to 4 times the measured value."}, "notes": ["Wavevectors q are in the reciprocal axes of the conventional cell.", "The values leave out spin–orbit coupling.", "The remaining notes are on the crystal's structure and ground state.", "The gap in r²SCAN is typically 20 to 30% too narrow, by our tests."], "caution": "Some of these results are doubtful; see the notes after them.", "values": {"conductivity_W_per_m_K": null}, "structure": {"origin_choice": 2, "cell": {"a": 5.699, "c": 12.495}, "sites": [["K", "4a", 0, 0.25, 0.125], ["Re", "4b", 0, 0.25, 0.625], ["O", "16f", 0.1244, 0.0336, 0.7039]], "relaxed_in": "r²SCAN", "starting_structure": "a measured one from the Crystallography Open Database"}, "ground_state": {"method": "r²SCAN", "program": "dft", "energy_above_hull_meV_per_atom": 0, "magnetic_order": "none"}, "notes_on_the_results": {"notes": ["The conductivity isn't settled, since the calculation gives its phonons a mean width of 15.7% of their frequencies, counting none as over 100%, which is too wide for the method, whose limit is 8%. That width may be the method's error, since the crystal has stiff bonds, with phonons up to 996 cm⁻¹, and where such bonds swing, as in a molecular ion, this method can overstate four-phonon scattering. Without four-phonon scattering, whose calculated rates are unsure once they are so high, the mean width would be 5.0%. The fitted force constants give no imaginary phonon.", "The solution itself came to 0.65 W/(m K), as a mean over directions. That and the figures below may be far off, and count as no values. In our tests, crystals that were too anharmonic mostly came out at 0.4 to 0.9 times their measured conductivities, but CuI at 4 times. The force constants were fitted to the forces in 118 randomly displaced supercells, with Born charges found by perturbation theory with r²SCAN.", "By direction, the solution came to 0.63 W/(m K) in the plane of a and b, and 0.68 along c.", "The heat capacity is 2.22 MJ/(m³ K). In displacements as large as classical thermal motion's, the cubic forces are 20% of the harmonic ones. The strongest bonds set that figure, which says little of a loosely held atom. Over all the modes, most of which carry little heat, the phonons' widths are on average 15.7% of their frequencies, and would be 5.0% without four-phonon scattering. Four-phonon collisions make 29% of the scattering of those that carry the heat.", "Half of the heat is carried by phonons below 31 cm⁻¹, and nine tenths below 104, in a spectrum that reaches 996 and whose widest gap runs from 369 to 906. Half is carried by free paths of over 4.8 nm, in modes that hold 0.88% of the heat capacity. Half is carried by phonons that are faster than 1.6 km/s, and half by those that live longer than 2.6 ps. These medians follow whichever modes still carry the heat, so more scattering can raise them.", "By frequency, in steps of 50 cm⁻¹ from zero, the shares of the heat are 80, 10, 3, 0, 0, 0 and 3%, with 3% above 350. By branch, counted from the lowest at each wavevector, the first 6 carry 34, 23, 25, 3, 2 and 1%, and the other 30 together 11%.", "These are the 8 modes with the largest shares of the heat on this mesh of 810 wavevectors, each with its number of equivalent wavevectors, its frequency, speed and lifetime, and their joint share: branch 3 at q = (1/9, 0, 0), ×4, 19 cm⁻¹, 2.9 km/s, 7.9 ps, 4.3%; branch 3 at q = (1/9, 0, 1/5), ×8, 25 cm⁻¹, 2.8 km/s, 5.0 ps, 4.1%; branch 1 at q = (1/9, 1/9, 0), ×4, 13 cm⁻¹, 1.7 km/s, 19 ps, 3.0%; branch 1 at q = (1/9, 0, 1/5), ×8, 13 cm⁻¹, 1.5 km/s, 10 ps, 2.5%; branch 1 at q = (1/9, 1/9, 1/5), ×8, 16 cm⁻¹, 1.5 km/s, 11 ps, 2.4%; branch 2 at q = (1/9, 0, 0), ×4, 12 cm⁻¹, 1.8 km/s, 11 ps, 2.3%; branch 3 at q = (0, 0, 1/5), ×2, 16 cm⁻¹, 2.9 km/s, 11 ps, 2.2%; branch 1 at q = (1/9, 0, 0), ×4, 12 cm⁻¹, 2.1 km/s, 6.9 ps, 1.9%. The modes nearest Γ also stand for the longer waves that the mesh misses, so their shares, and those of the lowest frequencies, depend on the mesh. The four-phonon rates are sampled at random, so the lifetime and share of a mode that is scattered mostly that way can be far off.", "It would be 70% higher without four-phonon scattering, the same with one isotope of each element, and the same by relaxation times, which treat every collision as resisting the flow. The rise without four-phonon scattering is more than those collisions' share suggests, partly since it rests on modes with little other scattering, which are sampled coarsely. Tunnelling between modes gives 52% of it, or 0.33 W/(m K), which is left out of the shares of the heat above. Our own correction for the longest sound waves, which phono3py's mesh samples poorly, gives 6% of the conductivity. In grains of 100 nm, whose walls scatter every phonon, it is 0.62 W/(m K), or 95% as much. That includes 0.33 W/(m K) of tunnelling, which was calculated again with the walls' scattering added to the modes' widths. Of the heat in those grains, tunnelling aside, half is carried below 32 cm⁻¹ and nine tenths below 118, and the lowest three branches carry 82%. With tunnelling, the conductivity within such a grain is 0.60 W/(m K) along a, 0.60 along b and 0.66 along c. Tunnelling isn't calculated again for the mean values without four-phonon scattering and with one isotope of each element, but is held at 0.33 W/(m K).", "By the fitted force constants, the lowest optical mode at Γ is 57 cm⁻¹, moving the atoms mostly along c, with 75% of its kinetic energy on Re and 19% on O; and the lowest mode of the waves that double the cell, at the zone-boundary point q = (0, 0, 1), is 40 cm⁻¹, moving the atoms mostly perpendicular to c, with 62% of its kinetic energy on Re, 28% on O and 10% on K. Under 40 cm⁻¹ the fit can be off by tens of cm⁻¹, and can hide a weak instability. A mode can be low because its atoms are heavy, so these shares needn't show which atom is held most loosely.", "At 600 K its phonons are strongly damped. Heat then also shifts their frequencies, which is left out, and can change the value by a third or more. The widths and the four-phonon share may be too high, and the conductivity too low, since the crystal has stiff bonds, with phonons up to 996 cm⁻¹, and where such bonds swing, as in a molecular ion, this method can overstate four-phonon scattering.", "A separate calculation of its harmonic spectrum, by frozen waves, found no imaginary mode at its own wavevectors.", "The remaining notes are on the crystal's structure and ground state.", "An estimate puts this formula's other structure higher. It rests on a stored DFT result in the DFT code's r²SCAN+rVV10, shifted by a fit to the scale of the DFT code's r²SCAN. Only the shift depends on a structure that a learned potential relaxed."]}, "run_times": {"this_property": ["Drawing of randomly displaced supercells: 2 s on 4 vCPUs (AMD EPYC).", "r²SCAN single point, 56 runs: from 8 s (36 atoms, 18 k-points) to 13 s (48 atoms, 2×2×2 k-mesh) on 16 vCPUs (AMD EPYC), summing to 9.5 min.", "r²SCAN single point, 66 runs: from 9 s (36 atoms, 4 k-points) to 24 s (60 atoms, 4 k-points) on 4 vCPUs (AMD EPYC), summing to 20 min.", "r²SCAN DFPT permittivity and Born charges with their ground state (12 atoms, 4×4×4 k-mesh, further k-points of its own for the field's response): 8 s on 16 vCPUs (AMD EPYC).", "phono3py and FourPhonon, phonon Boltzmann transport with three-phonon scattering and randomly sampled four-phonon processes, after a fit of force constants to given forces (12 atoms, 810 three-phonon q-points): 3.0 min on 16 vCPUs (Intel Xeon).", "Together these used 4.7 vCPU-hours."]}}